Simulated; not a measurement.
{"formula": "Ca2Ag4In5", "space_group": "Immm", "property": "orbital make-up of the electronic states", "method": {"name": "r²SCAN, with Löwdin's projections of the states", "program": "our DFT code", "known_error": "In our tests on 61 crystals, our DFT code and VASP agreed within 0.05 eV on a centre and 1 point on a share nine times in ten, but another choice of orbitals often changes a share by 10 to 60% of itself, and typically moves a centre by 0.1 eV, or by 0.3 for an early metal's d and 0.7 for a metal's p."}, "notes": ["Our DFT code projects the states on free atoms' orbitals, made orthogonal by Löwdin's method, and our own script averages over energy, so counts and shares are approximate.", "A shell's centre is the mean energy of the middle 80% of its filled states, over all its element's atoms, and its marks are the means around their 10% and 90% points. Its count includes its share of the bonds, so a formally empty shell has one too.", "Energies are from the Fermi level, and states are counted down to −12 eV, or −17 for In 5s and In 5p. A shell may have gaps between its marks, so its centre is a mean and needn't be a level. Weight in a distant band can pull a mark far out, and the centre too.", "Densities of states are of both spins, and are converged to about 5%, except beside narrow peaks and in dips. Those at the Fermi level are averaged over about 0.1 eV, so beside a steep edge they take in its tail.", "The rest of the states lies in shells that aren't named, such as most elements' outer s, or in no orbital, as between the atoms. Most metals' empty p shells aren't projected on, so their neighbours' counts and shares take in part of that weight.", "The empty d shell of Ca is projected on for the shares, and not for the counts.", "The d shell of Ca is wide enough to take in part of the neighbours' states, so its weight at the Fermi level can be too high.", "These states are calculated without spin–orbit coupling, which would split In 5p."], "structure": {"cell": {"a": 5.88, "b": 9.078, "c": 9.512}, "sites": [["Ca", "4i", 0, 0, 0.2129], ["Ag", "8l", 0, 0.3339, 0.2561], ["In", "2b", 0, 0.5, 0.5], ["In", "8n", 0.2505, 0.3187, 0]], "relaxed_in": "r²SCAN", "starting_structure": "a calculated one from the Alexandria database"}, "values": {"filled_shells": {"Ag 4d": {"electrons_per_atom": 9.8, "centre_eV": -5.21, "lower_mark_eV": -5.9, "upper_mark_eV": -4.4}, "In 5s": {"electrons_per_atom": 1.3, "centre_eV": -5.64, "lower_mark_eV": -8.4, "upper_mark_eV": -1.6}, "In 5p": {"electrons_per_atom": 2.5, "centre_eV": -2.81, "lower_mark_eV": -6.7, "upper_mark_eV": -0.4}}, "states_at_the_fermi_level_per_eV_per_atom": 0.34, "mean_states_per_eV_per_atom_in_ranges_from_the_fermi_level": {"−1.5 to 0 eV": 0.4, "−0.3 to 0 eV": 0.39, "0 to 0.3 eV": 0.33, "0 to 1.5 eV": 0.31}, "shares_at_the_fermi_level_percent": {"In 5p": 56, "Ca 3d": 19, "In 5s": 7, "Ag 4d": 5, "the rest": 12}, "states_at_the_fermi_level_per_eV_per_atom_of_its_element": {"Ca 3d": 0.36, "Ag 4d": 0.046, "In 5s": 0.055, "In 5p": 0.41}}, "ground_state": {"method": "r²SCAN", "program": "our DFT code", "energy_above_hull_meV_per_atom": 67, "magnetic_order": "none"}, "notes_on_the_results": {"notes": ["Within 1.5 eV of the Fermi level the density of states, per eV and atom and averaged over about 0.1 eV, is highest (0.45) at −0.45 eV. Within 1.5 eV of the Fermi level it is lowest (0.27) at +1.40 eV."]}, "run_times": {"this_property": ["Our DFT code, r²SCAN single point with density of states, 2 runs (11 atoms, 7×7×7 k-mesh, 13×13×13 k-mesh for the density of states): 36 to 47 s each on 16 vCPUs (AMD EPYC).", "Of these, the runs added for the analysis of the shells (methods run: r²SCAN) used 9.6 vCPU-minutes.", "Of these, the runs added for the analysis of the Fermi level (methods run: r²SCAN) used 13 vCPU-minutes.", "A calculation may also rest on runs that weren't added for it."]}}